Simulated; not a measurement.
{"step": "SiH3I* → SiH2I* + H*", "face": "NiSi(010)", "about": "Part of a network of reactions for the thermal atomic layer deposition of NiSi on itself. The slab was cut from the crystal at rev-vdW-DF2's lattice (a = 5.156, b = 3.364, c = 5.600 Å), and is 6.7 Å thick, with its lowest 40% of atoms held and Ni and Si outermost. In rev-vdW-DF2 its surface energy is 16% above that of the lowest face that was tried, (111), at chemical potentials midway between those of the film's equilibria with its two neighbouring solids. In rev-vdW-DF2's tests of this slab with Cl, CO and an adatom, a finer k-mesh than the energies' moved an energy of adsorption by up to 0.01 eV (0.9%), a wider cell (where the site was the same) by 0.05 eV (3.9%), and more held layers by 0.03 eV (2.3%), where the percentages are of those energies' mean size. Large adsorbates in the wide cell also shift the top atoms sideways, by up to 0.5 Å, which those tests don't cover. ", "method": "Plane-wave PAW DFT in our DFT code. rev-vdW-DF2 made the structures and vibrations, from starts that learned potentials proposed, and r²SCAN+rVV10, optB88-vdW and RPBE are single points on those structures. optB88-vdW is close kin to rev-vdW-DF2, so their agreement shows little, and RPBE has no dispersion, so it binds large fragments too weakly. A star marks what is adsorbed. Each fragment is alone in its cell on a clean face, where a film that grows is crowded and rough. Energies are electronic, with no zero-point energy unless they say so. The slab is Ni40Si40, with its lowest 32 atoms held, in a cell of 1.16 nm² by 22.5 Å, with a dipole correction. Its k-mesh is 2×2 shifted for structures and 3×3 shifted for energies, which are extrapolated from a Gaussian smearing of 0.2 eV. Each energy had a search for lower electronic states. rev-vdW-DF2's also tested for a magnet, and the other methods have spin only where it found one. Wavenumbers are with the slab held still, so by the reduced mass the stretch of a bond to one of its atoms is too low, by up to about half where that atom is much the lighter. Reactants and products are each at their lowest found, and apart, from runs that aren't among those timed here. For a metal complex that any cycle doses, a whole silane, H2, O2, O3 and N2O, that is only among the forms in which it lands from the gas. Free molecules and solids were relaxed in rev-vdW-DF2 too, in cells and meshes of their own, and each method has one cutoff for them and the slab. Atoms count as bonded within 1.22 times the sum of their covalent radii plus 0.1 Å, and hollows of different stacking aren't told apart.", "search": "The learned potential PET-MAD began 18 scans and 40 guesses with the bonds half made, and refined the lowest, which it also tried at 24 other places. Another learned potential climbed from 32 copies of the lowest tops. DFT tried 3 of the lowest paths, and a lower one may exist. Moves between sites and conformers are taken to be faster than the step. One calculator jumped between all these structures, which is the likely cause of any warning on its trajectory's energy.", "known_errors": ["Against 15 barriers of small molecules on Ru, Rh, Ir and NiAl, derived from measurements (three are those of functionals that match molecular beams, one of them RPBE), the mean absolute error was 0.41 eV (46% of the mean size) in rev-vdW-DF2, 0.50 (55%) in r²SCAN+rVV10, 0.35 (39%) in optB88-vdW and 0.16 (18%) in RPBE. On average rev-vdW-DF2 put the 7 from the gas 0.56 eV (77%) too low, the 5 splittings on the surface 0.29 eV (31%) too low and the 3 recombinations 0.28 eV (22%) too high. In rev-vdW-DF2, 29 differences between them of over 0.2 eV (0.87 on average) were 58% off, and 86% had the right sign. So rev-vdW-DF2 missed our pass mark (0.2 eV and 25%, with differences under 50% off and 85% right in sign). RPBE met it. Trends between faces are barely tested. No measured case had a halogen, a precursor or a large ligand, or was on Mo or a silicide.", "A random 162 steps were searched again on PET-MAD alone, about three times as hard and from another seed. In rev-vdW-DF2 its top was over 0.1 eV lower (about 14% of a typical barrier) in 24, and that much higher in 11. Only 10 of the lower ones were converged saddles that lead to the products, and those were at most 0.5 eV lower.", "As a test of the program alone, VASP made r²SCAN+rVV10 single points on the same structures for 1099 steps of smaller fragments without spin. Its barriers differed from our DFT code's by a mean 0.004 eV (0.6% of their mean size), and by at most 0.03."], "outcome": "The top is a saddle that was converged on DFT's forces, with a negative curvature along its mode. DFT relaxations from its two sides gave the structures before and after it. Those could stop at 0.05 eV/Å, so either may be a shelf and no true minimum.", "top_above_the_reactants_eV": {"rev-vdW-DF2": 0.07, "r²SCAN+rVV10": 0.1, "optB88-vdW": 0.07, "RPBE": 0.09, "range": "0.03 eV, of values near zero (0.03 eV without RPBE)"}, "top_above_the_free_molecule_eV": {"rev-vdW-DF2": -1.1, "r²SCAN+rVV10": -1.27, "optB88-vdW": -0.96, "RPBE": -0.15, "range": "1.12 eV, 129% of their mean size (0.31 eV without RPBE)", "signs": "agree"}, "reaction_energy_eV": {"rev-vdW-DF2": -0.47, "r²SCAN+rVV10": -0.58, "optB88-vdW": -0.6, "RPBE": -0.52, "range": "0.13 eV, 24% of their mean size (0.13 eV without RPBE)", "signs": "agree"}, "rates": {"about": "By transition-state theory, at kT/h over the highest in free energy of the top and the two sides, with no tunnelling, diffusion or count of equivalent paths. Where two fragments meet, a constant is per site, and is to be multiplied by both coverages. The adsorbate's atoms vibrate harmonically on a rigid slab, with imaginary modes and those under 50 cm⁻¹ raised to that, which understates the entropy of what is loosely bound.", "°C": [200, 300, 400], "forward": {"rev-vdW-DF2_zero_point_change_to_the_top_eV": -0.05, "rev-vdW-DF2_prefactor_over_the_top_at_300_°C_per_s": "1.0e+13", "log10_rate_constant_per_s": {"rev-vdW-DF2": [12.8, 12.9, 12.9], "r²SCAN+rVV10": [12.4, 12.6, 12.7], "optB88-vdW": [12.7, 12.8, 12.9], "RPBE": [12.5, 12.6, 12.7], "range": [0.4, 0.3, 0.2], "range_without_RPBE": [0.4, 0.3, 0.2]}}, "backward": {"rev-vdW-DF2_zero_point_change_to_the_top_eV": -0.06, "rev-vdW-DF2_prefactor_over_the_top_at_300_°C_per_s": "3.8e+12", "log10_rate_constant_per_s": {"rev-vdW-DF2": [7.4, 8.4, 9.0], "r²SCAN+rVV10": [6.0, 7.2, 8.0], "optB88-vdW": [6.1, 7.2, 8.0], "RPBE": [6.7, 7.8, 8.5], "range": [1.4, 1.2, 1.0], "range_without_RPBE": [1.4, 1.2, 1.0]}}, "from_the_gas": {"about": "Of an ideal gas that is trapped at every collision, and then either leaves or takes this step, on 15 sites a nm².", "collisions_per_site_and_s_at_10_Pa": [6400.0, 5800.0, 5400.0], "log10_chance_per_collision": {"rev-vdW-DF2": [0.0, 0.0, 0.0], "r²SCAN+rVV10": [0.0, 0.0, 0.0], "optB88-vdW": [0.0, 0.0, 0.0], "RPBE": [-2.0, -2.2, -2.4], "range": [2.0, 2.2, 2.4], "range_without_RPBE": [0.0, 0.0, 0.0]}}}, "in_rev-vdW-DF2": {"apart": {"SiH3I*": "Si to 2 Ni; H to 1 Ni (×2); I to 1 Si", "H*": "H to 1 Si", "SiH2I*": "Si to 1 Si; I to 1 Ni"}, "along_the_path": {"before": {"eV_against_the_top_on_the_structures_mesh": -0.07, "parting_Si1–H4_Å": 1.73, "bonded": "Si to 2 Ni and 1 Si; H to 1 Ni (×2); I to 1 Si"}, "top": {"eV_against_the_top_on_the_structures_mesh": 0.0, "parting_Si1–H4_Å": 2.15, "bonded": "Si to 2 Ni and 1 Si; H to 1 Ni (×2); I to 1 Si"}, "after": {"eV_against_the_top_on_the_structures_mesh": -0.15, "parting_Si1–H4_Å": 2.75, "bonded": "Si to 2 Ni and 1 Si; H to 1 Ni; H to 2 Ni; I to 1 Si"}}, "at_the_top": {"bonds_to_the_slab_Å": {"Si1–Ni(s)": [2.19, 2.34], "Si1–Si(s)": [2.89], "H3–Ni(s)": [1.69], "H4–Ni(s)": [1.54], "I5–Si(s)": [2.87]}, "own_bonds_Å": {"Si1–H2": 1.49, "Si1–H3": 1.61, "Si1–I5": 2.64}, "bader_charge_e": -0.05, "bader_charges_e": {"Si1": 1.69, "H2": -0.62, "H3": -0.55, "H4": -0.19, "I5": -0.38}, "work_function_eV": {"clean": 5.01, "with_it": 4.69}, "d_band_centre_of_the_bonded_atoms_when_clean_eV": -1.77, "largest_move_of_a_slab_atom_Å": 0.24, "wavenumbers_cm-1": "431i 37 44 76 191 224 327 451 465 613 678 1171 1536 1685 2160", "structure_Å": "Si1 0.00 0.00 1.89; H2 -0.76 -0.09 3.17; H3 0.64 -1.48 1.76; H4 -0.76 1.90 1.25; I5 2.22 1.22 2.63; Si(s) -2.09 -0.74 0.03; Ni(s) -0.49 1.02 0.01; Ni(s) 0.18 -1.53 0.14; Si(s) 1.69 1.92 -0.11"}}, "doubts": ["Some of these results are doubtful; see the notes after them."], "notes_on_the_results": {"doubts": ["On PET-MAD the molecule broke as it landed in 13 of 40 tries, so it probably also has a faster way to split than this one."]}, "run_times": ["a search for a fragment's poses with the learned potential PET-MAD (85 atoms): 302 s on 16 vCPUs (AMD EPYC).", "a search for a step's saddles with the learned potential PET-MAD (85 atoms): 1,190 s on 16 vCPUs (AMD EPYC).", "rev-vdW-DF2 search for a saddle and its ends in our DFT code, with the learned potential PET-MAD choosing the steps, 2 runs (85 atoms): 283 to 685 s each on 16 vCPUs (AMD EPYC, Intel Xeon).", "rev-vdW-DF2 relaxation of a slab in our DFT code (80 atoms): 40 s on 16 vCPUs (Intel Xeon).", "rev-vdW-DF2 single point on a slab in our DFT code, with a search for lower electronic states, 3 runs (80 to 85 atoms): 25 to 288 s each on 16 vCPUs (AMD EPYC, Intel Xeon).", "r²SCAN+rVV10 single point on a slab in our DFT code, with a search for lower electronic states, 2 runs (80 to 85 atoms): 156 to 243 s each on 16 vCPUs (AMD EPYC, Intel Xeon).", "optB88-vdW single point on a slab in our DFT code, with a search for lower electronic states, 2 runs (80 to 85 atoms): 41 to 48 s each on 16 vCPUs (AMD EPYC, Intel Xeon).", "RPBE single point on a slab in our DFT code, with a search for lower electronic states, 2 runs (80 to 85 atoms): 28 to 36 s each on 16 vCPUs (AMD EPYC).", "searches for saddles and their ends with a learned potential, and not DFT (85 atoms): 14 s on one shared H100.", "rev-vdW-DF2 force constants of an adsorbate by finite differences in our DFT code (85 atoms): 353 s on 16 vCPUs (AMD EPYC)."]}